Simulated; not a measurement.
{"formula": "Cs3NaMnCl6", "space_group": "R-3c", "property": "orbital make-up of the electronic states", "method": {"name": "r²SCAN+U+rVV10 (U = 1.7 eV on Mn), with Löwdin's projections of the states", "program": "our DFT code", "known_error": "In our tests on eleven compounds of Cr to Ni, VASP's U, which acts on other orbitals than our DFT code's, gave the d states 1 to 9 points more of the valence edge, in one made the lowest empty state another band's, and moved the d states' centre up by up to 0.4 eV and the anion's p down by up to 0.6 in the five where those were compared, while another choice of orbitals often changes a share by 10 to 60% of itself."}, "notes": ["Our DFT code projects the states on free atoms' orbitals, made orthogonal by Löwdin's method, and our own script averages over energy, so counts and shares are approximate.", "A shell's centre is the mean energy of the middle 80% of its filled states, over all its element's atoms, and its marks are the means around their 10% and 90% points. Its count includes its share of the bonds, so a formally empty shell has one too.", "Energies are from the valence-band top, and states are counted down to −12 eV, or −17 for Cs 5p and Cl 3p. A shell may have gaps between its marks, so its centre is a mean and needn't be a level. Weight in a distant band can pull a mark far out, and the centre too.", "The U lowers the filled states of the shell that it acts on and raises the empty ones, so these figures depend on its size.", "The shares of the highest filled and the lowest empty state are means over any states that are degenerate with them. Those within 0.3 eV can differ, since a flatter band nearby can outweigh that state.", "The rest of the states lies in shells that aren't named, such as most elements' outer s, or in no orbital, as between the atoms. At the lowest empty state it is so large that the named shells are a poor description. Most metals' empty p shells aren't projected on, so their neighbours' counts and shares take in part of that weight.", "The empty d shell of Cs isn't projected on, so the other atoms' shares take in part of that weight.", "These states are calculated without spin–orbit coupling, which would split Cs 5p.", "The remaining notes are on the crystal's structure and ground state.", "In our tests on five chlorides and bromides, the gap in r²SCAN with a U was up to 1.5 eV too narrow.", "r²SCAN+U+rVV10 can choose the wrong magnetic order, or give one to a crystal that really has none."], "caution": "The crystal's structure or ground state is in some doubt; see the notes after the results.", "structure": {"cell": {"a": 12.96, "c": 14.111}, "sites": [["Cs", "18e", 0.3755, 0, 0.25], ["Na", "6a", 0, 0, 0.25], ["Mn", "6b", 0, 0, 0], ["Cl", "36f", 0.0232, 0.1672, 0.389]], "relaxed_in": "r²SCAN+U+rVV10 (U = 1.7 eV on Mn)", "starting_structure": "a guess, made by putting other elements into another crystal's structure, and relaxing or resizing it with learned potentials"}, "values": {"filled_shells": {"Cs 5p": {"electrons_per_atom": 6.0, "centre_eV": -6.72, "lower_mark_eV": -6.9, "upper_mark_eV": -6.3}, "Mn 3d": {"electrons_per_atom": 5.2, "centre_eV": -2.56, "lower_mark_eV": -3.5, "upper_mark_eV": -0.4}, "Cl 3p": {"electrons_per_atom": 5.7, "centre_eV": -1.72, "lower_mark_eV": -3.0, "upper_mark_eV": -1.0}}, "shares_within_0.3_eV_of_the_valence_band_top_percent": {"Cl 3p": 63, "Mn 3d": 34, "the rest": 3}, "shares_within_0.3_eV_of_the_conduction_band_bottom_percent": {"Mn 3d": 84, "Cl 3p": 2, "the rest": 14}, "shares_of_the_highest_filled_state_percent": {"Cl 3p": 65, "Mn 3d": 33, "the rest": 2}, "shares_of_the_lowest_empty_state_percent": {"Mn 3d": 2, "Cl 3p": 1, "the rest": 97}}, "ground_state": {"method": "r²SCAN+U+rVV10", "program": "our DFT code", "energy_above_hull_meV_per_atom": 4, "magnetic_order": "antiferromagnetic", "kind_of_order_is_decided_in_this_method": false}, "notes_on_the_results": {"notes": ["The highest energy at which Cs 5p holds most of the states is −6.54 eV, and the next band begins 2.85 eV above that.", "The remaining notes are on the crystal's structure and ground state.", "The magnetic order is undecided, since the lowest states are too close to rank with confidence. The spins lie 7.1 Å or more apart and hardly couple, so they would be paramagnetic at all but the lowest temperatures.", "The gap depends on the order: in r²SCAN+U+rVV10 and on the same k-points, another state, with a net moment of 5.0 μB per formula unit, has a gap that is 0.15 eV narrower."]}, "run_times": {"this_property": ["Our DFT code, r²SCAN+U+rVV10 single point with density of states (22 atoms, 3×3×3 k-mesh, 7×7×7 k-mesh for the density of states, spin-polarised): 65 s on 16 vCPUs (AMD EPYC)."]}}